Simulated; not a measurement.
{"formula": "CoVO3", "space_group": "P-1", "property": "dielectric response", "method": {"name": "r²SCAN+U (U = 2.3 eV on Co and 1 eV on V) finite displacements for the vibrations and the Born charges, by forces and Berry phases, and HSE06 perturbation theory for the electronic permittivity, at 0 K, in its magnetic order", "program": "dft", "known_error": "In our tests of this method on magnetic insulators in which HSE06 gave a value, most of them with a U, the electronic permittivity was typically 5% from the measured one (12 crystals, whose mean errors reached 10%), and the static one typically 7% (15, many measured at room temperature, whose mean errors reached 21%)."}, "notes": ["Perturbation theory here doesn't take r²SCAN with spin, so the electronic permittivity is HSE06's, on the same structure.", "The indices and the reflectance, at normal incidence, hold well below the gap and above the vibrations, and the polarisability is by Clausius and Mossotti's relation. A single permittivity is a mean over directions, and the single index and the reflectance follow from the mean electronic permittivity. The principal indices are listed lowest first, and the birefringence is their spread.", "Tensors have x along a and y in the plane of a and b, and a Born tensor is that of the atom at its site's listed position, with a row for each direction of the field. An element's sites are numbered in the structure's order.", "The listed frequencies are harmonic, at Γ and transverse, with each degenerate set given once. Stability away from Γ wasn't calculated.", "The remaining notes are on the crystal's structure and ground state.", "In our tests on oxides, the gap in r²SCAN with a U missed measured ones by 0.5 eV on average, and was about as often too wide as too narrow.", "r²SCAN+U can choose the wrong magnetic order, or give one to a crystal that really has none."], "caution": "Some of these results are doubtful; see the notes after them.", "structure": {"cell": {"a": 4.921, "b": 5.04, "c": 5.415, "alpha": 62.44, "beta": 89.76, "gamma": 61.56}, "sites": [["Co", "2i", 0.15, 0.2125, 0.4296], ["V", "2i", 0.3553, 0.7841, 0.0524], ["O", "2i", 0.0739, 0.711, 0.2341], ["O", "2i", 0.2696, 0.6686, 0.7652], ["O", "2i", 0.4647, 0.9857, 0.2386]], "relaxed_in": "r²SCAN+U (U = 2.3 eV on Co and 1 eV on V)", "starting_structure": "a calculated one from the Materials Project"}, "values": {"static_permittivity": 18.7, "electronic_permittivity": 5.74, "ionic_permittivity": 13.0, "refractive_index": 2.4, "principal_refractive_indices": [2.26, 2.367, 2.553], "birefringence": 0.293, "reflectance_below_the_gap": 0.169, "electronic_polarisability_Å3_per_formula_unit": 7.36, "static_permittivity_tensor": [[22.9, -0.3, -5.5], [-0.3, 15.7, 0.3], [-5.5, 0.3, 17.6]], "electronic_permittivity_tensor": [[6.34, -0.15, -0.42], [-0.15, 5.63, 0.07], [-0.42, 0.07, 5.26]], "born_charges_e": [{"site": "Co", "mean": 2.46, "tensor": [[2.37, -0.19, -0.15], [-0.11, 2.12, 0], [0.08, 0.01, 2.89]]}, {"site": "V", "mean": 4.86, "tensor": [[6.03, -0.08, -0.67], [-0.07, 5.04, 0.14], [-0.9, 0.19, 3.51]]}, {"site": "O1", "mean": -2.46, "tensor": [[-3.49, 0.66, 1.01], [0.68, -1.9, 0.11], [0.99, 0.13, -1.99]]}, {"site": "O2", "mean": -2.35, "tensor": [[-2.0, 0.27, -0.7], [0.19, -2.96, 0.29], [-0.63, 0.21, -2.08]]}, {"site": "O3", "mean": -2.51, "tensor": [[-2.91, -0.66, 0.5], [-0.68, -2.3, -0.54], [0.46, -0.55, -2.33]]}], "infrared_active_frequencies_cm-1": [208, 226, 251, 286, 363, 387, 409, 451, 473, 542, 572, 687], "permittivity_that_each_adds": [2.93, 0.09, 1.23, 2.05, 1.01, 1.01, 0.53, 1.12, 1.06, 1.22, 0.49, 0.25], "other_optical_frequencies_cm-1": [158, 201, 215, 237, 252, 295, 305, 363, 400, 436, 467, 490, 598, 630, 702], "highest_polar_longitudinal_frequency_cm-1": 824}, "ground_state": {"method": "r²SCAN+U", "program": "dft", "energy_above_hull_meV_per_atom": 15, "magnetic_order": "antiferromagnetic"}, "notes_on_the_results": {"notes": ["Of the 13.0 that the ions add to the mean permittivity, 2.93 comes from the vibration at 208 cm⁻¹ (kinetic energy 55% Co, 34% O and 10% V), 2.05 from that at 286 cm⁻¹ (81% O and 16% Co) and 1.23 from that at 251 cm⁻¹ (43% V, 41% Co and 16% O). The polar vibrations' mean frequency, weighted by what each adds and taken over inverse squares, is 296 cm⁻¹.", "The lowest optical vibration's kinetic energy is 86% Co and 10% V, and the highest one's 94% O.", "Where the gap without exact exchange is narrow or closed, as it is here, HSE06's electronic permittivity can be far off.", "The structure's symmetry forbids piezoelectricity.", "For comparison, the crystal was relaxed again and calculated wholly in PBEsol, with a U of 3.32 eV on Co and 2.4 eV on V. Its volume there is 1.4% smaller. Its gap on the k-mesh is then 1.25 eV. That gives a mean electronic permittivity of 7.86 and a static one of 21.3, with the lowest vibration at 159 cm⁻¹. That relaxation, and any run in PBEsol with phonons or Berry phases, count in this record's times, but not in its values."]}, "run_times": {"this_property": ["r²SCAN+U finite-difference Γ-point phonons with their ground state (20 atoms, 120 k-points, spin-polarised): 24 min on 16 vCPUs (AMD EPYC).", "r²SCAN+U single point with Berry-phase polarisation, 31 runs (20 atoms, 280 k-points, spin-polarised): 49 s to 2.9 min each on 16 vCPUs, summing to 48 min.", "HSE06 single point (20 atoms, 48 k-points, spin-polarised): 16 min on 16 vCPUs (Intel Xeon).", "HSE06 DFPT permittivity and Born charges with their ground state (20 atoms, 48 k-points, further k-points of its own for the field's response, spin-polarised): 8.2 min on 32 vCPUs (AMD EPYC).", "PBEsol+U single point, 4 runs (20 atoms, spin-polarised): from 11 s (32 k-points, light settings) to 26 s (48 k-points) on 4 vCPUs (AMD EPYC), summing to 64 s.", "PBEsol+U single point (20 atoms, 224 k-points, spin-polarised): 22 s on 16 vCPUs (AMD EPYC).", "PBEsol+U search for the lowest filling of the orbitals, 2 runs (20 atoms, 18 k-points, spin-polarised, light settings): 9 to 79 s each on 4 vCPUs (AMD EPYC).", "PBEsol+U relaxation (20 atoms, 48 k-points, spin-polarised, 10 steps): 15 s on 16 vCPUs (AMD EPYC).", "PBEsol+U single point with band energies, 3 runs (20 atoms, 224 k-points, spin-polarised): from 22 s (bands at 45 k-points) to 30 s (bands at 178 k-points) on 16 vCPUs (AMD EPYC), summing to 78 s.", "PBEsol+U DFPT Γ-point phonons, permittivity and Born charges with their ground state (20 atoms, 120 k-points, further k-points of its own for the field's response, spin-polarised): 6.6 min on 16 vCPUs (AMD EPYC).", "Together these used 30 vCPU-hours."]}}